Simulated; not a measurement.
{"formula": "La3MgNi8", "space_group": "R3m", "property": "relaxed structure and formation energy", "method": {"name": "r²SCAN", "program": "dft", "known_error": "On alloys and other crystals with few anions or none in our tests, it missed measured formation enthalpies by 0.05 eV per atom and volumes by 1.5% on average. Its competing phases and elements may have used any of our builds. Put on one zero, their energies agreed within 0.13 meV per atom in nine of ten, but about one magnetic run in fifty ended in another state."}, "notes": ["A learned potential took the relaxation's first steps, and DFT finished it. No distortion of lower symmetry was looked for, except any that an order of spins or orbitals brings, so the crystal may be unstable against one.", "The hull is built from a list of measured and predicted phases of these elements, in the same method. Most of those were relaxed by a learned potential and then loosely by DFT, which in a few left the potential's cell as it was.", "In our tests the cohesive energies of 22 transition metals missed by 0.4 eV per atom on average, and a compound carries its elements' errors in proportion.", "The states at the Fermi level are averaged over about 0.1 eV.", "A label such as La1 counts that element's sites, in the structure's order.", "The formation energy is relative to double hcp La, hcp Mg and ferromagnetic fcc Ni.", "Our list of phases has no other structure of this formula, so none was compared."], "structure": {"cell": {"a": 5.057, "c": 25.125}, "sites": [["La", "3a", 0, 0, 0], ["La", "3a", 0, 0, 0.1269], ["La", "3a", 0, 0, 0.5097], ["Mg", "3a", 0, 0, 0.6312], ["Ni", "3a", 0, 0, 0.3154], ["Ni", "3a", 0, 0, 0.8169], ["Ni", "9b", 0.1672, 0.8328, 0.9024], ["Ni", "9b", 0.1688, 0.8312, 0.3973]], "relaxed_in": "r²SCAN", "before_relaxation": {"source": "a calculated one from the Alexandria database", "space_group": "R3m", "cell": {"a": 5.104, "c": 25.316}, "sites": [["La", "3a", 0, 0, 0], ["La", "3a", 0, 0, 0.1271], ["La", "3a", 0, 0, 0.5095], ["Mg", "3a", 0, 0, 0.6311], ["Ni", "3a", 0, 0, 0.3155], ["Ni", "3a", 0, 0, 0.8167], ["Ni", "9b", 0.1671, 0.8329, 0.9019], ["Ni", "9b", 0.1686, 0.8314, 0.3976]]}}, "values": {"formation_energy_eV_per_atom": -0.259, "energy_above_hull_meV_per_atom": 3, "cohesive_energy_eV_per_atom": 4.49, "band_gap_eV": 0.0, "states_at_fermi_level_per_eV_per_atom": 0.51, "unenhanced_sommerfeld_coefficient_mJ_per_K2_per_mol_of_atoms": 1.21, "density_g_per_cm3": 8.15, "volume_Å3_per_atom": 15.46, "magnetic_order": "none", "dimensions_of_bonding": 3, "is_polar": true, "nearest_neighbours_Å": {"Ni–Ni": 2.48, "La–Ni": 2.86, "Mg–Ni": 2.88}, "neighbours": {"La1": "12 Ni (3 at 2.86, 3 at 2.95 and 6 at 3.00 Å), 3 Mg at 3.05 Å and 1 La at 3.19 Å", "La2": "12 Ni (9 at 2.98 and 3 at 3.10 Å) and 4 La (3 at 3.17 and 1 at 3.19 Å)", "La3": "12 Ni (6 at 2.94, 3 at 2.99 and 3 at 3.19 Å), 1 Mg at 3.05 Å and 3 La at 3.17 Å", "Mg": "12 Ni (3 at 2.88, 3 at 2.95 and 6 at 2.97 Å) and 4 La at 3.05 Å", "Ni1": "6 Ni (3 at 2.48 and 3 at 2.53 Å), 3 Mg at 2.95 Å and 3 La at 2.95 Å [icosahedron]", "Ni2": "6 Ni at 2.60 Å and 6 La (3 at 2.98 and 3 at 2.99 Å) [icosahedron]", "Ni3": "6 Ni at 2.48 to 2.60 Å, 4 La (1 at 2.86, 2 at 2.94 and 1 at 3.10 Å) and 2 Mg at 2.97 Å [icosahedron]", "Ni4": "6 Ni at 2.50 to 2.60 Å, 1 Mg at 2.88 Å and 5 La (2 at 2.98, 2 at 3.00 and 1 at 3.19 Å) [icosahedron]"}, "lowest_mixture_of_other_formulas": [{"formula": "La7Ni16", "space_group": "I-42m", "share_of_atoms": 0.605, "formation_energy_eV_per_atom": -0.278, "structure_is_from": "the Materials Project"}, {"formula": "LaMgNi4", "space_group": "F-43m", "share_of_atoms": 0.289, "formation_energy_eV_per_atom": -0.241, "structure_is_from": "the Materials Project"}, {"formula": "LaMg2Ni3", "space_group": "P6/mmm", "share_of_atoms": 0.105, "formation_energy_eV_per_atom": -0.221, "structure_is_by_analogy": true}], "energy_above_that_mixture_meV_per_atom": 3}, "notes_on_the_results": {"notes": ["The relaxed crystal is itself among the listed phases, one from Alexandria.", "No lower state came from starting with parallel spins."]}, "run_times": {"relaxation_and_ground_state": ["The learned potential PET-OMat, first guess at the structure, which DFT may not use (12 atoms): 10 s on 4 vCPUs (AMD EPYC).", "r²SCAN single point, 5 runs (12 atoms): from 15 s (49 k-points, spin-polarised) to 50 s (500 k-points) on 4 vCPUs (AMD EPYC), summing to 2.4 min.", "r²SCAN relaxation (12 atoms, 242 k-points, 7 steps): 16 s on 16 vCPUs (AMD EPYC).", "r²SCAN single point with band energies (12 atoms, 256 k-points, bands at 150 k-points): 23 s on 16 vCPUs (AMD EPYC).", "Together these used 20 vCPU-minutes."]}}